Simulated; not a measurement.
{"material": "amorphous SiO₂/largely crystalline HfO₂ with an oxide layer of 75% Lu and 25% Rb", "family": "dipole layers between amorphous silica and largely crystalline hafnia", "design": {"dopant": "Rb", "codopant": "Lu", "share": 75}, "added_cations_1e14_per_cm2": {"Lu": 5.44, "Rb": 1.81}, "method": "Learned potentials made this structure. NEP89 quenched the two films, and PET-MAD relaxed them, and then, with every mass set to 25 u, melted the middle of the stack at 5000 K, held it at 3200 K for 4.5 ps, cooled it to 1400 K in 9 ps and then to 100 K, and relaxed it. r²SCAN at 500 eV (PAW, Γ point, dipole correction) then relaxed it for up to 12 steps, towards 0.12 eV/Å. Atoms tagged 0 stayed where the potentials put them, and those tagged 2 moved as one body. The undoped stacks' and crystalline oxides' values were calculated beforehand in the DFT code, with the same PAW files. A threshold shift is the vacuum step of a blank, which is the same stack with a layer of HfO₂, less this stack's.", "check_against_measurements": "This method missed its check: for six elements, differences between mean shifts were 0.32 V off, where 0.25 was allowed and predicting no change gives 0.44. That supports a large change's direction, and not its size. The other quantities are unchecked. No measured shift was compared for Lu. No measured shift was compared for Rb.", "limits": "There is no silicon channel, gate metal or fixed charge, and the layer was put at the interface by hand. The potentials have no explicit long-range electrostatics. PET-MAD's energies favour large dipoles more than r²SCAN's do, so it probably exaggerates differences between layers. The slab's free faces can set its gap. The melt's height is fixed by an assumed volume for each oxide, which the added thickness mostly repeats.", "note": "This is one small glass. Its step scatters from glass to glass by 0.6 to 1.2 V, depending on the layer, so only the mean of many is a prediction. A state's shares are as the DFT code divides it among the atoms, and another division would give other shares.", "zero_of_the_shifts": "The blank only adds HfO₂ to HfO₂, which should shift nothing, yet its vacuum step lies 0.26 ± 0.05 V from that of the stack with no layer, for an unknown cause. So the zero of these shifts is unsure by about that much, and those from the blank were mostly more negative than the measured ones.", "threshold_shift_of_all_cells_V": {"mean": -0.663, "standard_error": 0.092, "cells": 127, "mean_from_the_stack_with_no_layer": -0.401}, "r2SCAN": {"vacuum_step_hafnia_less_silica_eV": -2.335, "slab_gap_eV": 3.275, "highest_filled_state_shares": {"O": 0.91, "Si": 0.03, "Hf": 0.0, "Lu": 0.06, "Rb": 0.0}, "lowest_empty_state_shares": {"O": 0.43, "Si": 0.0, "Hf": 0.57, "Lu": 0.0, "Rb": 0.0}, "threshold_shift_V": 1.045, "largest_force_left_eV_per_angstrom": 0.103, "dopants": {"Lu": {"effective_coordination_number": 4.21, "oxygen_bond_angstrom": 2.119, "share_of_its_oxygens_on_Si": 0.68, "share_of_its_oxygens_on_Hf": 0.32}, "Rb": {"effective_coordination_number": 5.46, "oxygen_bond_angstrom": 2.913, "share_of_its_oxygens_on_Si": 0.5, "share_of_its_oxygens_on_Hf": 0.58}}, "Si_O_Si_bridges": 41, "oxygens_on_one_Si": 14, "O_O_bonds": 0}, "structure_from_the_learned_potentials": {"cell_angstrom": [10.5, 10.5, 30.0], "elements": "O Si O Si O O O Si Si Si Si O O O O O O O Si O O O O O O O O Si Si O O O Si Si Si Si O O O O O Si O Si Si O O Si O O O Si Si Si O O Si O O O O O O O O O O Si Si O O Si O O O Hf Hf O O O O Hf Hf O O Hf O O O Hf Hf O Hf O O O O O O Hf Hf Hf O Hf Hf O O O O O O O O O Hf Hf Hf O O O O Hf Hf O O O Hf O O Hf O Hf Hf O Hf O O O O Hf O O O O O O O O O Lu O Lu Rb O Lu O Lu O Lu O Rb Lu", "tags": "000111001000100001110011001000101100001100001110000111111100111110111110122111221122221221111121112222111211111111122221222222111121212122122222111111111111111111", "positions_angstrom": [[5.39, 8.342, 6.133], [2.246, 3.444, 6.217], [2.34, 6.485, 8.201], [2.096, 8.623, 11.865], [9.166, 5.222, 10.958], [7.964, 8.421, 12.116], [1.194, 2.421, 5.5], [0.856, 8.887, 6.716], [7.899, 4.364, 10.379], [4.861, 2.137, 6.832], [2.404, 6.354, 6.572], [0.125, 1.775, 7.825], [0.78, 7.881, 12.335], [1.341, 10.381, 6.278], [5.27, 7.155, 8.449], [6.27, 3.005, 6.844], [5.158, 4.375, 8.692], [3.345, 3.659, 10.439], [0.516, 0.543, 10.979], [5.844, 9.352, 13.371], [3.773, 2.955, 5.925], [7.704, 4.504, 8.728], [9.86, 9.997, 10.5], [6.22, 4.326, 13.94], [3.962, 6.274, 6.204], [1.108, 8.76, 8.313], [2.52, 7.944, 10.412], [6.443, 4.4, 7.697], [5.823, 9.786, 6.747], [7.312, 9.922, 6.158], [7.344, 0.295, 10.537], [1.628, 7.661, 5.977], [6.827, 5.382, 12.923], [0.902, 1.981, 13.358], [0.986, 2.712, 8.805], [5.941, 8.342, 9.304], [6.418, 5.698, 6.704], [5.719, 9.681, 8.376], [1.811, 10.207, 11.46], [1.873, 6.503, 14.763], [4.353, 1.982, 8.383], [0.433, 1.247, 6.321], [5.031, 0.62, 6.274], [8.786, 10.09, 6.711], [0.645, 6.84, 15.747], [5.493, 8.434, 10.87], [6.32, 1.467, 12.634], [1.553, 7.498, 9.215], [9.752, 8.802, 6.448], [9.444, 0.815, 5.859], [1.853, 4.984, 5.882], [2.637, 3.912, 11.889], [0.19, 5.16, 10.434], [6.376, 8.29, 12.304], [3.367, 4.571, 13.137], [10.387, 1.35, 12.262], [6.896, 1.712, 11.16], [5.567, 2.333, 10.474], [0.121, 3.906, 9.452], [8.699, 10.322, 8.326], [7.607, 8.365, 9.47], [6.723, 4.968, 11.324], [6.078, 6.818, 12.989], [0.326, 6.61, 9.756], [1.227, 1.64, 9.994], [2.088, 3.343, 7.816], [1.299, 4.826, 11.555], [8.386, 9.792, 9.801], [4.558, 3.119, 9.521], [8.068, 2.801, 10.822], [2.242, 2.416, 12.476], [5.295, 6.881, 6.847], [7.443, 2.335, 18.933], [7.657, 0.585, 24.496], [7.329, 9.335, 22.683], [4.551, 5.844, 20.363], [5.789, 0.829, 19.108], [6.121, 7.109, 20.835], [10.098, 0.59, 24.445], [4.8, 9.341, 22.487], [0.932, 7.9, 20.908], [2.981, 3.651, 18.69], [0.966, 4.085, 22.972], [2.406, 4.084, 24.498], [4.847, 7.589, 24.445], [8.802, 5.835, 24.072], [2.465, 0.482, 17.773], [7.657, 4.085, 24.5], [2.079, 2.335, 22.684], [8.364, 2.214, 20.714], [10.293, 4.399, 18.402], [4.42, 10.056, 19.671], [6.251, 3.987, 18.335], [9.875, 0.854, 17.339], [2.407, 0.584, 24.498], [0.118, 5.286, 16.184], [0.378, 3.393, 14.039], [1.59, 0.166, 20.686], [7.329, 2.336, 22.685], [3.551, 5.834, 24.073], [3.552, 9.333, 24.072], [6.216, 4.086, 22.973], [3.215, 7.439, 19.882], [7.94, 6.02, 20.278], [9.818, 9.196, 20.476], [2.079, 9.335, 22.683], [3.208, 4.369, 20.544], [8.393, 7.988, 20.233], [6.344, 4.41, 20.67], [9.942, 6.266, 19.102], [0.325, 9.15, 18.786], [9.128, 4.034, 20.163], [9.511, 0.724, 20.195], [8.208, 2.097, 14.996], [0.811, 0.713, 18.698], [0.966, 0.585, 22.972], [8.803, 2.335, 24.073], [10.098, 4.09, 24.442], [10.052, 2.342, 22.488], [4.707, 2.476, 18.801], [7.657, 7.585, 24.497], [0.967, 7.585, 22.97], [8.802, 9.335, 24.072], [2.406, 7.583, 24.496], [10.051, 9.344, 22.486], [10.05, 5.844, 22.486], [3.085, 9.282, 20.752], [6.785, 0.232, 17.503], [7.343, 5.672, 18.463], [1.255, 7.165, 18.922], [2.079, 5.834, 22.683], [8.154, 1.682, 16.957], [6.216, 7.585, 22.972], [4.567, 5.115, 18.432], [6.216, 0.584, 22.971], [6.366, 3.086, 16.617], [7.329, 5.834, 22.686], [10.098, 7.59, 24.443], [2.855, 3.359, 16.517], [3.552, 2.334, 24.074], [4.801, 2.341, 22.489], [4.847, 4.089, 24.445], [4.848, 0.586, 24.444], [4.8, 5.844, 22.488], [1.286, 7.612, 17.008], [1.377, 1.021, 14.528], [3.292, 8.818, 12.895], [4.44, 1.038, 14.684], [6.736, 0.817, 20.878], [9.466, 7.379, 13.026], [1.046, 2.797, 18.913], [2.12, 4.489, 14.847], [8.293, 8.306, 17.201], [9.025, 3.562, 17.126], [4.375, 0.129, 12.826], [9.886, 7.578, 15.07], [6.115, 2.385, 14.555], [8.386, 5.53, 13.491], [9.093, 4.083, 14.993], [1.706, 5.255, 18.414], [4.341, 7.589, 15.08], [2.822, 1.324, 15.95]]}, "structure_after_r2SCAN": {"cell_angstrom": [10.5, 10.5, 30.0], "elements": "O Si O Si O O O Si Si Si Si O O O O O O O Si O O O O O O O O Si Si O O O Si Si Si Si O O O O O Si O Si Si O O Si O O O Si Si Si O O Si O O O O O O O O O O Si Si O O Si O O O Hf Hf O O O O Hf Hf O O Hf O O O Hf Hf O Hf O O O O O O Hf Hf Hf O Hf Hf O O O O O O O O O Hf Hf Hf O O O O Hf Hf O O O Hf O O Hf O Hf Hf O Hf O O O O Hf O O O O O O O O O Lu O Lu Rb O Lu O Lu O Lu O Rb Lu", "tags": "000111001000100001110011001000101100001100001110000111111100111110111110122111221122221221111121112222111211111111122221222222111121212122122222111111111111111111", "positions_angstrom": [[5.39, 8.342, 6.133], [2.246, 3.444, 6.217], [2.34, 6.485, 8.201], [2.018, 8.598, 11.88], [9.148, 5.243, 10.955], [7.87, 8.379, 12.135], [1.194, 2.421, 5.5], [0.856, 8.887, 6.716], [7.879, 4.367, 10.383], [4.861, 2.137, 6.832], [2.404, 6.354, 6.572], [0.125, 1.775, 7.825], [0.679, 7.894, 12.318], [1.341, 10.381, 6.278], [5.27, 7.155, 8.449], [6.27, 3.005, 6.844], [5.158, 4.375, 8.692], [3.363, 3.61, 10.506], [0.504, 0.529, 10.97], [5.736, 9.339, 13.367], [3.773, 2.955, 5.925], [7.704, 4.504, 8.728], [9.881, 9.955, 10.477], [6.052, 4.318, 13.87], [3.962, 6.274, 6.204], [1.108, 8.76, 8.313], [2.486, 7.94, 10.437], [6.443, 4.4, 7.697], [5.823, 9.786, 6.747], [7.312, 9.922, 6.158], [7.384, 0.31, 10.563], [1.628, 7.661, 5.977], [6.688, 5.372, 12.871], [0.73, 2.009, 13.355], [0.986, 2.712, 8.805], [5.941, 8.342, 9.304], [6.418, 5.698, 6.704], [5.719, 9.681, 8.376], [1.806, 10.213, 11.504], [1.645, 6.453, 14.868], [4.353, 1.982, 8.383], [0.433, 1.247, 6.321], [5.031, 0.62, 6.274], [8.786, 10.09, 6.711], [0.37, 6.776, 15.799], [5.448, 8.455, 10.854], [6.21, 1.463, 12.618], [1.553, 7.498, 9.215], [9.752, 8.802, 6.448], [9.444, 0.815, 5.859], [1.853, 4.984, 5.882], [2.586, 3.922, 11.915], [0.171, 5.177, 10.412], [6.28, 8.283, 12.307], [3.264, 4.576, 13.199], [10.302, 1.318, 12.224], [6.888, 1.711, 11.182], [5.63, 2.352, 10.41], [0.121, 3.906, 9.452], [8.699, 10.322, 8.326], [7.602, 8.367, 9.484], [6.667, 4.99, 11.269], [5.93, 6.8, 12.94], [0.303, 6.616, 9.718], [1.228, 1.631, 9.995], [2.088, 3.343, 7.816], [1.292, 4.868, 11.53], [8.391, 9.793, 9.8], [4.562, 3.119, 9.523], [8.064, 2.828, 10.906], [2.093, 2.462, 12.521], [5.295, 6.881, 6.847], [7.049, 2.371, 18.979], [7.273, 0.638, 24.548], [6.945, 9.388, 22.734], [4.19, 5.881, 20.397], [5.415, 0.857, 19.159], [5.744, 7.16, 20.894], [9.714, 0.643, 24.497], [4.416, 9.394, 22.538], [0.567, 7.954, 20.965], [2.621, 3.689, 18.74], [0.582, 4.138, 23.023], [2.022, 4.137, 24.55], [4.463, 7.643, 24.496], [8.419, 5.888, 24.123], [2.107, 0.507, 17.82], [7.273, 4.138, 24.552], [1.696, 2.388, 22.736], [7.966, 2.268, 20.762], [9.942, 4.429, 18.428], [4.013, 10.123, 19.743], [5.889, 4.011, 18.338], [9.497, 0.88, 17.409], [2.023, 0.637, 24.549], [-0.169, 5.235, 16.247], [0.134, 3.407, 14.0], [1.197, 0.224, 20.748], [6.945, 2.39, 22.736], [3.167, 5.888, 24.124], [3.168, 9.387, 24.123], [5.832, 4.14, 23.025], [2.851, 7.473, 19.942], [7.567, 6.056, 20.31], [9.442, 9.254, 20.523], [1.695, 9.388, 22.735], [2.858, 4.404, 20.596], [8.046, 8.012, 20.309], [5.983, 4.457, 20.735], [9.583, 6.289, 19.143], [-0.026, 9.19, 18.848], [8.748, 4.068, 20.203], [9.111, 0.774, 20.247], [7.923, 2.093, 15.064], [0.457, 0.76, 18.738], [0.582, 0.638, 23.024], [8.419, 2.389, 24.125], [9.714, 4.144, 24.494], [9.668, 2.395, 22.539], [4.35, 2.506, 18.834], [7.274, 7.638, 24.549], [0.583, 7.638, 23.021], [8.418, 9.388, 24.124], [2.023, 7.637, 24.548], [9.667, 9.397, 22.538], [9.666, 5.897, 22.538], [2.691, 9.317, 20.808], [6.413, 0.267, 17.557], [6.936, 5.732, 18.514], [0.885, 7.19, 18.984], [1.695, 5.887, 22.735], [7.792, 1.716, 17.019], [5.832, 7.638, 23.024], [4.201, 5.138, 18.478], [5.832, 0.638, 23.023], [5.99, 3.127, 16.613], [6.945, 5.887, 22.737], [9.714, 7.643, 24.494], [2.55, 3.345, 16.562], [3.168, 2.387, 24.125], [4.418, 2.394, 22.541], [4.463, 4.142, 24.496], [4.464, 0.64, 24.496], [4.416, 5.897, 22.54], [0.892, 7.614, 17.069], [1.158, 1.078, 14.568], [3.188, 8.746, 12.943], [4.201, 1.045, 14.644], [6.342, 0.866, 20.94], [9.369, 7.291, 12.977], [0.678, 2.834, 18.958], [1.907, 4.44, 14.84], [8.088, 8.397, 17.169], [8.618, 3.614, 17.189], [4.224, 0.086, 12.797], [9.641, 7.49, 15.048], [5.866, 2.399, 14.525], [8.225, 5.485, 13.471], [8.848, 4.056, 15.008], [1.356, 5.291, 18.482], [4.203, 7.43, 15.027], [2.62, 1.308, 15.991]]}, "run_times": ["melt and quench of 2 cells with the learned potential PET-MAD, 64 runs (162 atoms): 2,003 to 5,338 s each on 4 vCPUs (AMD EPYC, Intel Xeon).", "r²SCAN relaxation, 128 runs (162 atoms): 145 to 901 s each on 16 vCPUs (AMD EPYC, Intel Xeon).", "HSE06 single point, 4 runs (162 atoms): 586 to 920 s each on 16 vCPUs (AMD EPYC, Intel Xeon)."]}